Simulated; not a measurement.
{"stack_from_the_bottom_up": "Ru(0001) | about 20 Å of melt-quenched TaN | Ru(0001)", "subject": "The electrical resistance and the adhesion of a thin melt-quenched film between two conductors, as at the floor of a via in a chip's wiring.", "series": ["Conductors on both sides of about 20 Å of melt-quenched TaN (what changes is the conductor)", "Films of melt-quenched TaN between two crystals of Ru(0001) (what changes is the film's thickness)"], "method": {"structure": "Plane-wave PAW r²SCAN in our DFT code, at 0 K, with a smooth cutoff centred on 510 eV and no spin–orbit coupling. The slab has 246 atoms and 76 Å², with vacuum beyond it and a dipole correction. Its crystals share one plane lattice, at which each bulk was relaxed along the normal. Each lead's outer planes keep that bulk's spacing, and the upper ones move as one block. The rest was relaxed with 12 k-points in the plane and 0.2 eV of Gaussian smearing, without spin.", "search": "The film's atoms were placed at random and heated to 5250 K between frozen leads, at a chosen density, on the learned potential PET-MAD-XS. It was cooled at once or within up to 7 ps (with every mass set to 40 u), and then briefly warmed to 700 K with the leads and its thickness free. Of 45 such quenches, PET-MAD picked the lowest that kept both leads whole and were nowhere much ordered, or else the least ordered. r²SCAN relaxed 3, which can order one further, and its lowest is given. So they're small samples of a very fast quench, chosen against order, and neither the film's lowest form nor a deposited film.", "resistance": "Landauer transmission at zero bias between two semi-infinite perfect crystals, from plane-wave PAW DFT in our DFT code, in r²SCAN, PBEsol and LAK (the meta-GGA of Lebeda, Aschebrock and Kümmel), all on one structure. The junction's potential comes from a slab of 378 atoms, with about 15 Å or more of each crystal, k-points that span 38 Å or more, a Gaussian smearing of 0.1 eV and no search for lower electronic states. Each crystal's potential comes from a bulk run of its own. The plane waves fade out smoothly around 510 eV in r²SCAN, 480 eV in PBEsol and 570 eV in LAK. The conductance per area, G, is averaged over the electrons' energies at 300 K, with the atoms at rest, and is summed over 74 inequivalent k-points in r²SCAN, on a fixed mesh of 12×12. With G₁ and G₂ the perfect crystals' ballistic conductances, the specific resistance is 1/G − (1/G₁ + 1/G₂)/2, a formula that takes the arriving electrons' directions to be randomised. 1 fΩ m² is 10⁻¹⁵ Ω m².", "adhesion": "The stack is parted at the weakest rigid cut that was found, which may run through the film, along one of its faces or just inside a lead. The rigid work of separation leaves each half's atoms as they were. The potentials ranked 51 partings, and r²SCAN their best 2. The relaxed work is the same cut's, and is lowered by any energy that the quenched film frees by rearranging, so that cut or another may relax to much less. The whole film is also parted rigidly from each lead, which strips off any of its light atoms that have bonded to that lead, and can leave one with no neighbour. Each half keeps the stack's plane lattice, and for the relaxed work was shaken and relaxed by r²SCAN, with no search for reconstructions. The energies are single points with 24 k-points and 0.15 eV of smearing, extrapolated to none, each with a search for lower electronic states, which tries other magnetic orders in r²SCAN only. PBEsol and RPBE use r²SCAN's structures, scaled evenly to their own mean volume of the two leads."}, "checks_and_errors": {"resistance": "This method missed its lab check. On sharp joins of 27 pairs of elemental metals, the main method differed from the resistances measured in cold, mostly sputtered multilayers by a factor of 1.8 on average, with 16 too high, and several off by over threefold. A magnet counted by a quarter of the sum of its two spins' resistances. Without the 4 pairs that mix most in those samples the mean factor was 1.6. Where two pairs' measurements differ by over 75%, it ordered them rightly 83% of the time. Through a layer of h-BN it was many orders of magnitude under the one measurement, whose transferred sheet may not have been in clean contact. We found no usable measurement for a conducting liner, a residue or a compound's join. As a second code, SIESTA with TBtrans repeated 88 of our smaller junctions in PBEsol, on the same structures and by the same formula. Of those, 53 had a liner or residue, and 81 were drawn at random. It gave no result on 2 more. It hadn't finished 2 more. Our DFT code's whole resistance differed from SIESTA's by a median 1.9%, and by at most 17%.", "adhesion": "Works of adhesion missed our lab check, on 12 similar pairs, nearly all with Cu. Clean cells at 0 K differed from the measurements, most of which were made hot, by 99% of their size on average (10 too high).", "our_tests_of_these_stacks": "In 12 stacks without a quenched film, longer leads with refined k-points moved the resistance by under 4%, but by 9% through graphene, and in eight denser k-points moved the work by under 1%. The other samples show how much the arrangement matters. No wider repeat or slower quench was tried.", "limits": "Each sample is one small periodic patch, whose atoms are at rest. Semilocal functionals can make an oxide or a nitride conduct too well."}, "layers_in_r²SCAN": {"lower Ru": {"crystal": "hcp", "surface_cells": 12, "principal_strains_in_the_plane_percent": [0.0, 0.0], "strain_along_the_normal_percent": 0.0}, "TaN": {"atoms": {"Ta": 63, "N": 63}, "atoms_per_nm2": 165.8, "range_of_their_heights_A": 18.61}, "upper Ru": {"crystal": "hcp", "surface_cells": 12, "principal_strains_in_the_plane_percent": [0.0, 0.0], "strain_along_the_normal_percent": 0.0, "least_angle_between_its_closest_rows_and_those_of_the_crystal_below_deg": 0}}, "resistance": {"by_method": {"r²SCAN": {"specific_resistance_fOhm_m2": 6.82, "conductance_per_fOhm_m2": 0.135, "perfect_crystal's_ballistic_conductance_per_fOhm_m2": 1.69, "percent_of_channels_reflected": 92.0, "change_in_the_resistance_on_every_other_k_point_percent": 1.0}, "PBEsol": {"specific_resistance_fOhm_m2": 6.38, "conductance_per_fOhm_m2": 0.1433, "perfect_crystal's_ballistic_conductance_per_fOhm_m2": 1.68, "percent_of_channels_reflected": 91.5, "change_in_the_resistance_on_every_other_k_point_percent": 1.1}, "LAK": {"specific_resistance_fOhm_m2": 7.05, "conductance_per_fOhm_m2": 0.1308, "perfect_crystal's_ballistic_conductance_per_fOhm_m2": 1.7, "percent_of_channels_reflected": 92.3, "change_in_the_resistance_on_every_other_k_point_percent": 1.0}}, "range_across_methods_as_percent_of_their_mean": 9.9, "what_it_adds_to_a_via_of_10_by_10_nm_in_r²SCAN_ohm": 68.2}, "adhesion": {"the weakest cut": {"rigid_work_of_separation_J_m2": {"r²SCAN": 4.08, "PBEsol": 4.27, "RPBE": 3.29}, "relaxed_work_of_separation_J_m2": {"r²SCAN": 1.89, "PBEsol": 2.2, "RPBE": 1.24}, "where": "The cut leaves 55 N + 54 Ta of the film below it and 9 Ta + 8 N above.", "work_functions_of_the_relaxed_faces_in_r²SCAN_eV": {"lower half": 3.88, "upper half": 4.27}}, "lower Ru | TaN": {"rigid_work_of_parting_the_whole_film_from_that_lead_J_m2": {"r²SCAN": 4.68, "PBEsol": 4.86, "RPBE": 3.94}}, "TaN | upper Ru": {"rigid_work_of_parting_the_whole_film_from_that_lead_J_m2": {"r²SCAN": 5.03, "PBEsol": 5.3, "RPBE": 4.24}}}, "other_samples": [{"r²SCAN_energy_over_the_given_form_J_m2": 0.225, "r²SCAN_specific_resistance_fOhm_m2": 8.62, "r²SCAN_rigid_work_of_separation_J_m2": 4.16, "r²SCAN_relaxed_work_of_separation_J_m2": 2.38, "notes": ["The film is disordered, apart from any layering.", "The cut leaves 55 Ta + 54 N of the film below it and 9 N + 8 Ta above.", "As the halves relaxed, 12 of the film's 126 atoms moved by over 0.5 Å, and the furthest went 1.2 Å."]}, {"r²SCAN_energy_over_the_given_form_J_m2": 0.242, "r²SCAN_specific_resistance_fOhm_m2": 9.37, "r²SCAN_rigid_work_of_separation_J_m2": 4.17, "r²SCAN_relaxed_work_of_separation_J_m2": 2.76, "notes": ["The film is disordered, apart from any layering.", "The cut leaves 1 N of the film below it and 63 Ta + 62 N above.", "As the halves relaxed, 13 of the film's 126 atoms moved by over 0.5 Å, and the furthest went 1.0 Å."]}], "with_copper_for_comparison": {"Cu(111) | about 20 Å of melt-quenched TaN | Cu(111)": {"specific_resistance_fOhm_m2": {"r²SCAN": 6.98, "PBEsol": 6.53, "LAK": 7.48}, "rigid_work_of_separation_J_m2": {"r²SCAN": 2.66, "PBEsol": 2.84, "RPBE": 2.05}, "notes": ["The cut parts the whole film cleanly from the lower lead."]}}, "bonds_and_charges_in_r²SCAN": {"TaN": {"its_atoms": {"N": {"atoms": 63, "mean_bader_charge_e": -1.67}, "Ta": {"atoms": 63, "mean_bader_charge_e": 1.74}}, "their_neighbours": {"N-N": {"shortest_A": 2.41}, "N-Ru": {"shortest_A": 2.01, "within_2.59_A": {"for_each_atom": 0.1, "mean_A": 2.19}}, "N-Ta": {"shortest_A": 1.94, "within_2.59_A": {"for_each_atom": 4.7, "mean_A": 2.18}}, "Ta-N": {"shortest_A": 1.94, "within_2.59_A": {"for_each_atom": 4.7, "mean_A": 2.18}}, "Ta-Ru": {"shortest_A": 2.44, "within_3.48_A": {"for_each_atom": 0.8, "mean_A": 2.91}}, "Ta-Ta": {"shortest_A": 2.74, "within_3.48_A": {"for_each_atom": 8.0, "mean_A": 3.09}}}, "the_leads'_atoms_that_it_touches_beyond_that_range": {"Ru": {"atoms": 24, "mean_bader_charge_e": -0.19}}}, "the leads' deeper relaxed planes": {"lower Ru": {"Ru": {"atoms": 24, "mean_bader_charge_e": 0.01}}, "upper Ru": {"Ru": {"atoms": 24, "mean_bader_charge_e": 0.01}}}, "net_bader_charge_e_per_nm2": {"lower Ru": -3.4, "TaN": 5.5, "upper Ru": -2.1}}, "notes": ["The film is disordered, apart from any layering: in its most ordered slice of 16 heavy atoms, the strongest Bragg peak off the normal has 0.76 of a lattice's amplitude, against 0.74 for random places.", "Of its 63 N atoms, the lower lead bonds to 3 and the upper to 3.", "As the halves relaxed, 21 of the film's 126 atoms moved by over 0.5 Å, and the furthest went 1.8 Å.", "r²SCAN found moments of up to 0.4 μB in the rigid upper half, counting the slab's far faces. The other methods' single points lost them, so those moments may be an artefact of r²SCAN."], "structure": {"about": "The relaxed slab. Its first 24 atoms and its next 24 are perfect crystal, which the lower and the upper lead continue.", "cell_A": [[9.3681, 0.0, 0.0], [-4.684, 8.113, 0.0], [0.0, 0.0, 53.0]], "atoms_A": [["Ru", 0.0, 0.0, 8.631], ["Ru", 0.0, 2.704, 8.631], ["Ru", 0.0, 5.409, 8.631], ["Ru", 4.684, 0.0, 8.631], ["Ru", 4.684, 2.704, 8.631], ["Ru", 4.684, 5.409, 8.631], ["Ru", -2.342, 6.761, 8.631], ["Ru", 2.342, 1.352, 8.631], ["Ru", 2.342, 4.057, 8.631], ["Ru", 2.342, 6.761, 8.631], ["Ru", 7.026, 1.352, 8.631], ["Ru", -2.342, 4.057, 8.631], ["Ru", -3.903, 6.761, 6.5], ["Ru", 0.781, 1.352, 6.5], ["Ru", 0.781, 4.057, 6.5], ["Ru", 0.781, 6.761, 6.5], ["Ru", 5.465, 1.352, 6.5], ["Ru", 5.465, 4.057, 6.5], ["Ru", -1.561, 5.409, 6.5], ["Ru", 3.123, 0.0, 6.5], ["Ru", 3.123, 2.704, 6.5], ["Ru", 3.123, 5.409, 6.5], ["Ru", 7.807, 0.0, 6.5], ["Ru", -1.561, 2.704, 6.5], ["Ru", -2.792, 6.486, 43.474], ["Ru", 6.576, 3.782, 43.474], ["Ru", 6.576, 1.077, 43.474], ["Ru", 1.892, 6.486, 43.474], ["Ru", 1.892, 3.782, 43.474], ["Ru", 1.892, 1.077, 43.474], ["Ru", 4.234, 7.838, 43.474], ["Ru", 4.234, 5.134, 43.474], ["Ru", 4.234, 2.429, 43.474], ["Ru", -0.45, 7.838, 43.474], ["Ru", -0.45, 5.134, 43.474], ["Ru", -0.45, 2.429, 43.474], ["Ru", -2.011, 5.134, 45.605], ["Ru", 7.357, 2.429, 45.605], ["Ru", 2.673, 7.838, 45.605], ["Ru", 2.673, 5.134, 45.605], ["Ru", 2.673, 2.429, 45.605], ["Ru", -2.011, 7.838, 45.605], ["Ru", 5.015, 6.486, 45.605], ["Ru", 5.015, 3.782, 45.605], ["Ru", 5.015, 1.077, 45.605], ["Ru", 0.331, 6.486, 45.605], ["Ru", 0.331, 3.782, 45.605], ["Ru", 0.331, 1.077, 45.605], ["Ru", -3.888, 6.732, 15.042], ["Ru", 0.84, 1.233, 15.141], ["Ru", 0.774, 4.108, 15.053], ["Ru", 0.775, 6.719, 14.88], ["Ru", 5.375, 1.336, 15.011], ["Ru", 5.424, 4.026, 14.98], ["Ru", -1.517, 5.504, 15.023], ["Ru", 3.098, 0.073, 15.043], ["Ru", 3.101, 2.751, 14.908], ["Ru", 3.19, 5.341, 14.857], ["Ru", 3.077, 8.065, 15.112], ["Ru", -1.547, 2.761, 15.127], ["Ru", 9.35, 0.005, 12.954], ["Ru", -0.007, 2.69, 12.919], ["Ru", -0.015, 5.384, 12.865], ["Ru", 4.675, 0.003, 12.844], ["Ru", 4.68, 2.701, 12.828], ["Ru", 4.726, 5.417, 12.827], ["Ru", -2.361, 6.775, 12.942], ["Ru", 2.324, 1.348, 12.893], ["Ru", 2.298, 4.06, 12.826], ["Ru", 2.363, 6.783, 12.877], ["Ru", 7.04, 1.364, 12.962], ["Ru", -2.331, 4.053, 12.931], ["Ru", -3.901, 6.784, 10.759], ["Ru", 0.763, 1.347, 10.772], ["Ru", 0.758, 4.05, 10.746], ["Ru", 0.777, 6.755, 10.756], ["Ru", 5.477, 1.347, 10.761], ["Ru", 5.479, 4.053, 10.748], ["Ru", -1.573, 5.415, 10.762], ["Ru", 3.111, 0.0, 10.761], ["Ru", 3.114, 2.701, 10.746], ["Ru", 3.125, 5.413, 10.757], ["Ru", 7.809, 0.014, 10.757], ["Ru", 7.801, 2.699, 10.774], ["Ru", -2.007, 5.159, 36.86], ["Ru", 7.392, 2.376, 36.898], ["Ru", 2.675, 7.835, 37.136], ["Ru", 2.771, 5.152, 36.73], ["Ru", 2.677, 2.383, 37.017], ["Ru", -1.952, 7.91, 37.056], ["Ru", 5.036, 6.515, 37.207], ["Ru", 5.054, 3.759, 37.143], ["Ru", 5.056, 1.077, 37.207], ["Ru", 0.245, 6.495, 36.899], ["Ru", 0.401, 3.769, 37.263], ["Ru", 0.297, 1.046, 37.14], ["Ru", -2.756, 6.482, 39.185], ["Ru", 6.58, 3.781, 39.217], ["Ru", 6.61, 1.078, 39.255], ["Ru", 1.871, 6.447, 39.186], ["Ru", 1.95, 3.801, 39.29], ["Ru", 1.893, 1.095, 39.217], ["Ru", 4.217, 7.842, 39.269], ["Ru", 4.208, 5.116, 39.159], ["Ru", 4.23, 2.43, 39.232], ["Ru", -0.462, 7.817, 39.239], ["Ru", -0.461, 5.146, 39.217], ["Ru", -0.485, 2.424, 39.226], ["Ru", -2.013, 5.137, 41.326], ["Ru", 7.353, 2.442, 41.341], ["Ru", 2.66, 7.824, 41.347], ["Ru", 2.68, 5.147, 41.349], ["Ru", 2.672, 2.426, 41.355], ["Ru", -2.019, 7.84, 41.34], ["Ru", 5.015, 6.479, 41.343], ["Ru", 5.014, 3.794, 41.349], ["Ru", 5.01, 1.077, 41.345], ["Ru", 0.327, 6.484, 41.341], ["Ru", 0.332, 3.786, 41.364], ["Ru", 0.326, 1.083, 41.351], ["N", 2.519, 5.612, 29.457], ["Ta", 0.526, 1.361, 20.083], ["N", 4.882, 6.317, 26.144], ["N", 1.219, 2.223, 22.022], ["Ta", 4.892, 0.049, 32.361], ["Ta", 0.006, 3.949, 21.873], ["N", 2.846, 3.581, 24.275], ["N", -1.226, 7.245, 28.101], ["Ta", 8.382, 0.095, 34.744], ["N", 6.717, 4.175, 25.832], ["Ta", 4.761, 4.6, 25.006], ["N", 5.646, 3.053, 18.302], ["Ta", 3.624, 1.179, 28.578], ["N", 3.895, 7.94, 32.515], ["Ta", 4.795, 4.765, 19.313], ["Ta", 2.181, 2.625, 26.607], ["Ta", 1.339, 6.658, 34.667], ["N", 2.386, 7.339, 26.464], ["Ta", -2.394, 6.113, 26.681], ["Ta", 3.877, 7.583, 18.461], ["Ta", 6.027, 3.245, 27.709], ["N", 1.726, 3.489, 35.638], ["N", -2.478, 4.931, 19.39], ["N", 2.577, 2.892, 29.642], ["N", -1.327, 2.837, 28.375], ["N", -0.473, 3.456, 23.9], ["N", 2.056, 7.015, 22.055], ["N", 5.863, 2.676, 23.86], ["N", 6.271, 5.18, 28.573], ["N", 2.098, 1.962, 18.467], ["Ta", 6.509, 4.872, 17.169], ["N", -0.019, 3.41, 19.886], ["Ta", 0.167, 6.691, 22.77], ["Ta", 7.199, 2.907, 19.966], ["N", 3.996, 6.145, 23.625], ["Ta", 2.851, 1.921, 31.58], ["Ta", -3.525, 7.362, 32.316], ["N", -1.562, 6.28, 30.657], ["N", 3.05, 0.525, 33.274], ["N", 8.942, 0.539, 24.795], ["Ta", 2.855, 4.856, 22.528], ["N", 5.304, 6.367, 17.862], ["Ta", -3.132, 7.087, 29.298], ["N", 0.602, 8.085, 24.331], ["N", 3.325, 3.996, 31.885], ["N", 8.05, 1.345, 21.346], ["Ta", 6.815, 2.479, 33.836], ["N", 4.141, 4.016, 27.379], ["N", 7.098, 3.765, 35.402], ["N", -0.579, 5.837, 25.746], ["Ta", 3.797, 1.397, 19.806], ["N", 4.233, 7.384, 28.606], ["N", 4.86, 3.357, 34.02], ["Ta", 5.197, 3.397, 21.943], ["Ta", 0.254, 2.41, 17.258], ["Ta", 2.399, 0.626, 22.174], ["N", 1.601, 1.073, 28.049], ["N", 1.27, 0.704, 30.82], ["Ta", 7.615, 2.162, 25.117], ["Ta", 7.255, 0.701, 28.227], ["N", -1.362, 6.301, 17.301], ["N", 2.927, 5.765, 19.009], ["N", 3.547, 3.437, 20.657], ["N", 7.198, 3.178, 31.831], ["Ta", 4.375, 1.497, 34.877], ["N", 3.865, 1.4, 26.493], ["N", -0.414, 2.11, 33.986], ["Ta", 0.235, 0.209, 26.844], ["Ta", 2.036, 3.911, 19.378], ["Ta", 5.389, 4.292, 32.165], ["Ta", 3.805, 2.452, 17.231], ["N", 2.297, 7.781, 17.146], ["N", 0.18, 4.609, 29.227], ["Ta", 2.816, 4.103, 33.912], ["N", 0.121, 2.438, 26.182], ["Ta", 0.123, 7.728, 17.338], ["Ta", -2.568, 6.174, 21.086], ["Ta", -0.496, 5.187, 18.865], ["N", -2.269, 8.032, 20.076], ["Ta", 3.123, 7.244, 30.683], ["N", 5.383, 0.255, 19.317], ["N", 1.662, 4.603, 26.672], ["N", 6.207, 0.488, 33.961], ["Ta", -1.743, 4.278, 30.029], ["Ta", -0.257, 4.266, 27.31], ["N", -3.724, 7.523, 34.404], ["Ta", -0.394, 1.836, 31.889], ["N", 1.012, 4.802, 33.338], ["Ta", -1.674, 6.919, 34.674], ["N", -2.674, 5.609, 33.213], ["N", 6.444, 1.575, 26.579], ["N", -2.143, 4.181, 21.879], ["Ta", 1.508, 4.487, 30.95], ["Ta", 2.145, 5.7, 17.031], ["Ta", 6.493, 1.073, 22.581], ["Ta", 4.023, 7.442, 21.621], ["Ta", -0.283, 4.051, 34.905], ["Ta", 0.277, 7.747, 26.495], ["N", 0.824, 4.299, 17.48], ["Ta", 1.054, 2.036, 24.183], ["Ta", 0.93, 4.782, 24.733], ["N", 8.271, 1.535, 18.624], ["Ta", -0.681, 5.55, 32.481], ["N", 4.309, 0.64, 30.446], ["Ta", 4.207, 4.222, 29.662], ["N", -1.951, 6.8, 23.082], ["Ta", 4.047, 1.624, 24.463], ["Ta", -1.939, 4.924, 23.908], ["Ta", 0.376, 6.759, 29.457], ["Ta", -3.699, 7.204, 24.2], ["Ta", 5.302, 5.341, 34.9], ["Ta", 6.771, 1.728, 17.211], ["N", 1.243, 6.574, 31.422], ["N", 4.954, 6.048, 30.896], ["N", 7.933, 1.125, 30.201], ["Ta", 5.984, 1.895, 30.466], ["N", 4.813, 5.503, 21.254], ["Ta", 1.422, 6.746, 20.097], ["Ta", 3.125, 5.781, 27.483], ["N", 4.395, 1.253, 22.065], ["Ta", 0.506, 2.355, 29.354], ["Ta", 1.533, 1.473, 34.621], ["N", -0.37, 5.951, 20.879], ["N", 3.306, 5.953, 34.737], ["Ta", 2.575, 7.368, 24.487], ["Ta", -2.737, 8.027, 17.689]]}, "run_times": ["r²SCAN relaxation of a bulk crystal, in our DFT code (2 atoms): 8 s on 8 vCPUs (AMD EPYC).", "r²SCAN relaxation of the bulk crystals on their common plane lattice, in our DFT code (2 atoms): 11 s on 8 vCPUs (AMD EPYC).", "melting and quenching of the film with the learned potentials PET-MAD-XS and PET-MAD (246 atoms): 1,655 s on 16 vCPUs (AMD EPYC).", "r²SCAN relaxation of the stack, in our DFT code, 3 runs (246 atoms): 137 to 296 s each on one H200.", "r²SCAN single point, in our DFT code, 3 runs (246 atoms): 326 to 341 s each on one H200.", "search for the weakest rigid cut with the learned potentials PET-MAD-XS and PET-MAD, 3 runs (246 atoms): 185 to 201 s each on 16 vCPUs (Intel Xeon).", "r²SCAN single point, in our DFT code, in which at least one calculation stopped for want of memory, 5 runs: 876 to 2,436 s each on 32 vCPUs (AMD EPYC, Intel Xeon).", "r²SCAN single point, in our DFT code, 12 runs (60 to 186 atoms): 64 to 949 s each on one H100.", "r²SCAN single point, in our DFT code, in which at least one calculation stopped for want of memory, 9 runs: 340 to 618 s each on 16 vCPUs (AMD EPYC, Intel Xeon).", "r²SCAN single point, in our DFT code, 6 runs (60 to 78 atoms): 675 to 2,780 s each on 32 vCPUs (AMD EPYC, Intel Xeon).", "r²SCAN relaxation of one of the parted halves, in our DFT code, 3 runs (169 to 185 atoms): 79 to 125 s each on one H100.", "PBEsol relaxation of a bulk crystal, in our DFT code (2 atoms): 10 s on 8 vCPUs (AMD EPYC).", "PBEsol single point, in our DFT code, 8 runs (60 to 246 atoms): 26 to 161 s each on one H100.", "RPBE relaxation of a bulk crystal, in our DFT code (2 atoms): 10 s on 8 vCPUs (AMD EPYC).", "RPBE single point, in our DFT code, 8 runs (60 to 246 atoms): 31 to 190 s each on one H100.", "r²SCAN relaxation of one of the parted halves, in our DFT code, 3 runs (61 to 77 atoms): 164 to 1,805 s each on 16 vCPUs (AMD EPYC, Intel Xeon).", "PBEsol single point, in our DFT code, in which at least one calculation stopped for want of memory, 2 runs: 299 to 349 s each on 16 vCPUs (Intel Xeon).", "RPBE single point, in our DFT code, in which at least one calculation stopped for want of memory, 2 runs: 407 to 933 s each on 16 vCPUs (Intel Xeon).", "PBEsol single point, in our DFT code (60 atoms): 899 s on 16 vCPUs (Intel Xeon).", "RPBE single point, in our DFT code (60 atoms): 690 s on 16 vCPUs (AMD EPYC).", "r²SCAN transmission in our DFT code, 3 runs (378 atoms): 312 to 318 s each on one H100.", "PBEsol transmission in our DFT code (378 atoms): 279 s on one H100.", "LAK transmission in our DFT code (378 atoms): 408 s on one H100."]}